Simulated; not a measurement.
{"formula": "SiB3", "space_group": "Imma", "property": "Seebeck coefficient against doping and temperature", "of": {"carriers": "holes"}, "method": {"name": "Boltzmann equation at a constant relaxation time, on r²SCAN's bands with spin–orbit coupling", "program": "The DFT code and BoltzTraP2 26.3.1", "known_error": "In our only tests with gaps over 1 eV in r²SCAN, on three oxides and TiCoSb, whose gaps reach 2.2 eV, it fell short of all 14 measured coefficients, typically by a third."}, "notes": ["BoltzTraP2 interpolated the bands from 226 k-points that symmetry leaves distinct, and misses further points near the edges by about 2 meV.", "Each mass is that of one parabolic band with as many holes and the same conductivity or Seebeck coefficient.", "The values without an axis are for grains of all orientations side by side.", "While one sign of carrier conducts, the coefficient depends on how the relaxation time changes with energy, and not on its length. The second set of values has scattering in proportion to the density of states, which in doped crystals missed measurements by more, nearly always falling short, and sometimes had the wrong sign.", "Doping only moves the Fermi level in the static crystal's bands, which is crude at 10²¹ per cm³. Phonon drag and polarons are left out, and whether the crystal can be so doped or so heated isn't calculated.", "The remaining notes are on the crystal's structure and ground state.", "The gap in r²SCAN is typically 20 to 30% too narrow, by our tests."], "structure": {"cell": {"a": 8.364, "b": 12.555, "c": 6.205}, "sites": [["Si", "8h", 0, 0.1546, 0.0025], ["Si", "8i", 0.2315, 0.25, 0.5637], ["B", "8h", 0, 0.0691, 0.7287], ["B", "8h", 0, 0.0744, 0.2764], ["B", "16j", 0.1107, 0.1126, 0.5027], ["B", "16j", 0.1749, 0.0016, 0.3447]], "relaxed_in": "r²SCAN", "starting_structure": "a calculated one from the Materials Project"}, "values": {"net_doping_per_cm3": [1e+18, 1e+19, 1e+20, 1e+21], "seebeck_coefficient_microvolt_per_K": {"300 K": [503, 307, 136, 75], "600 K": [630, 433, 250, 129], "900 K": [721, 524, 332, 171]}, "seebeck_coefficient_with_scattering_by_density_of_states_microvolt_per_K": {"300 K": [443, 249, 81, -32], "600 K": [537, 340, 151, 5], "900 K": [607, 410, 216, 51]}, "seebeck_coefficient_by_axis_microvolt_per_K": {"a": {"300 K": [502, 307, 135, 59], "600 K": [619, 422, 237, 113], "900 K": [704, 507, 315, 155]}, "b": {"300 K": [493, 297, 126, 131], "600 K": [686, 491, 317, 193], "900 K": [798, 604, 411, 236]}, "c": {"300 K": [505, 309, 140, 86], "600 K": [642, 446, 263, 140], "900 K": [733, 536, 343, 178]}}, "conductivity_over_relaxation_time_1e18_per_ohm_m_s": {"300 K": [0.041, 0.41, 3.9, 26], "600 K": [0.033, 0.33, 3.1, 23], "900 K": [0.025, 0.25, 2.4, 19]}, "conductivity_over_relaxation_time_by_axis_1e18_per_ohm_m_s": {"a": {"300 K": [0.079, 0.78, 7.5, 43], "600 K": [0.062, 0.61, 5.7, 37], "900 K": [0.043, 0.43, 4.1, 31]}, "b": {"300 K": [0.0051, 0.051, 0.44, 5.5], "600 K": [0.0047, 0.047, 0.46, 5.2], "900 K": [0.0049, 0.049, 0.49, 5.1]}, "c": {"300 K": [0.039, 0.39, 3.7, 30], "600 K": [0.034, 0.33, 3.2, 26], "900 K": [0.027, 0.26, 2.6, 22]}}, "undoped_seebeck_coefficient_microvolt_per_K": {"900 K": -147}, "undoped_seebeck_coefficient_with_scattering_by_density_of_states_microvolt_per_K": {"900 K": -252}, "undoped_seebeck_coefficient_by_axis_microvolt_per_K": {"a": {"900 K": 308}, "b": {"900 K": -829}, "c": {"900 K": -31}}, "undoped_conductivity_over_relaxation_time_1e18_per_ohm_m_s": {"900 K": 0.00069}, "undoped_conductivity_over_relaxation_time_by_axis_1e18_per_ohm_m_s": {"a": {"900 K": 0.00078}, "b": {"900 K": 0.00063}, "c": {"900 K": 0.00065}}, "undoped_carriers_of_each_sign_per_cm3": {"900 K": 1.2e+16}, "fermi_level_below_the_valence_band_top_eV": {"300 K": [-0.09, -0.02, 0.06, 0.22], "600 K": [-0.24, -0.12, 0.01, 0.18], "900 K": [-0.44, -0.26, -0.07, 0.14]}, "conductivity_mass_in_electron_masses": {"300 K": [0.69, 0.69, 0.73, 1.1], "600 K": [0.85, 0.85, 0.9, 1.2], "900 K": [1.1, 1.1, 1.2, 1.5]}, "seebeck_mass_in_electron_masses": {"300 K": [1.1, 1.1, 1.1, 2.6], "600 K": [1.4, 1.5, 1.6, 2.5], "900 K": [1.9, 2.0, 2.0, 2.5]}, "highest_power_factor_over_relaxation_time_1e10_W_per_m_K2_s": {"300 K": 14, "600 K": 38, "900 K": 56}, "doping_at_that_power_factor_per_cm3": {"300 K": 1e+21, "600 K": 1e+21, "900 K": 1e+21}, "seebeck_coefficient_at_that_power_factor_microvolt_per_K": {"300 K": 75, "600 K": 129, "900 K": 171}, "with_a_coefficient_of_at_least_100_microvolt_per_K": {"highest_power_factor_over_relaxation_time_1e10_W_per_m_K2_s": {"300 K": 7.5}, "doping_at_that_power_factor_per_cm3": {"300 K": 2e+20}, "seebeck_coefficient_at_that_power_factor_microvolt_per_K": {"300 K": 101}}, "gap_of_these_bands_eV": 1.54}, "ground_state": {"method": "r²SCAN", "program": "dft", "energy_above_hull_meV_per_atom": 0, "magnetic_order": "none"}, "notes_on_the_results": {"notes": ["The bands have a gap of 1.54 eV, against a gap of 1.54 eV without spin–orbit coupling.", "Within 0.3 eV of their top, the valence bands have maxima at Γ (one valley), at a point near k = (0, 0.58, 0) (2 valleys, 0.17 eV lower), at the zone-boundary point k = (0.5, 0, 0.5) (2 valleys, 0.20 eV lower), at the zone-boundary point k = (0.5, 0, 0.5) (2 valleys, 0.27 eV lower) and further off at other points. Here k is in the reciprocal axes of the conventional cell. Valleys with a barrier of under 15 meV between them count as one.", "The undoped values hang on the gap, and the coefficient above all on the assumption that electrons and holes have the same relaxation time. At 900 K they hold only for a perfect crystal, since a real one's defects can outnumber so few carriers. At 300 and 600 K the gap is too wide for the sums to give them.", "The highest power factor is sought among the dopings of 10¹⁷ to 10²¹ per cm³ that give the coefficient the carriers' own sign, and leave the Fermi level within 0.5 eV of the gap. At 300, 600 and 900 K it is still rising at one of those limits. At 300 K its coefficient is under 100 μV/K in size, so the carriers' own conduction of heat would leave a poor thermoelectric."]}, "run_times": {"this_property": ["r²SCAN+SOC single point with band energies, 3 runs (32 atoms, 32 k-points): from 76 s (bands at 30 k-points) to 2.6 min (bands at 111 k-points) on 16 vCPUs (AMD EPYC), summing to 6.5 min.", "BoltzTraP2, band interpolation and Boltzmann transport (32 atoms, 13 bands, 226 irreducible k-points): 6 s on 4 vCPUs (AMD EPYC).", "BoltzTraP2, band interpolation and search for valleys (32 atoms, 13 bands, 226 irreducible k-points): 3 s on 4 vCPUs (AMD EPYC).", "Together these used 1.8 vCPU-hours."]}}